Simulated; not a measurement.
{"formula": "Sr3Zn2Ga2", "space_group": "C2/m", "property": "Bader charges", "method": {"name": "r²SCAN, with Bader's analysis of the density", "program": "our DFT code", "known_error": "In our tests on over 100 crystals, our DFT code's and VASP's mean charges of an element differed by 0.01 e in the median, and by about 0.3 e at most, in perchlorates, where our DFT code's match a calculation with all the electrons."}, "notes": ["Sites are numbered by element in the order of the structure's list, and are given only where an element's atoms differ by 0.05 e or more.", "A Bader charge is not an oxidation state: in a salt it's usually smaller, and in an alloy it also counts how the atoms share the space.", "Our own script averages the atoms' charges, and gives any maximum of the density on a bond between two like atoms of a non-metal or metalloid to those atoms.", "Electrons between the atoms, as in an electride, count as an atom's unless the density has a maximum there."], "structure": {"cell": {"a": 11.753, "b": 4.417, "c": 8.559, "beta": 114.07}, "sites": [["Sr", "2a", 0, 0, 0], ["Sr", "4i", 0.193, 0, 0.6469], ["Zn", "4i", 0.4923, 0, 0.6519], ["Ga", "4i", 0.3034, 0, 0.0702]], "relaxed_in": "r²SCAN", "starting_structure": "a calculated one from the Alexandria database"}, "values": {"mean_charges_e": {"Sr": 1.31, "Zn": -1.01, "Ga": -0.95}, "charges_of_unlike_sites_e": {"Sr1": 1.36, "Sr2": 1.28}, "mean_basin_volumes_Å3": {"Sr": 22.9, "Zn": 36.4, "Ga": 30.7}}, "ground_state": {"method": "r²SCAN", "program": "our DFT code", "energy_above_hull_meV_per_atom": 40, "magnetic_order": "none"}, "run_times": {"this_property": ["Our DFT code, r²SCAN single point with Bader charges (7 atoms, 480 k-points): 10 s on 16 vCPUs (AMD EPYC)."]}}